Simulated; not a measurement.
{"formula": "Ba3MgSi2", "space_group": "Ibam", "property": "relaxed structure and formation energy", "method": {"name": "r²SCAN", "program": "dft", "known_error": "On alloys and other crystals with few anions or none in our tests, it missed measured formation enthalpies by 0.05 eV per atom and volumes by 1.5% on average. Its competing phases and elements may have used one too. Put on one zero, their energies agreed within 0.13 meV per atom in nine of ten, but about one magnetic run in fifty ended in another state."}, "notes": ["A learned potential took the relaxation's first steps, and DFT finished it. No distortion of lower symmetry was looked for, except any that an order of spins or orbitals brings, so the crystal may be unstable against one.", "The hull is built from a list of measured and predicted phases of these elements, in the same method. Most of those were relaxed by a learned potential and then loosely by DFT, which in a few left the potential's cell as it was.", "A label such as Ba1 counts that element's sites, in the structure's order.", "The formation energy is relative to bcc Ba, hcp Mg and diamond Si.", "Our list of phases has no other structure of this formula, so none was compared."], "caution": "Some of these results are doubtful; see the notes after them.", "structure": {"cell": {"a": 7.806, "b": 15.335, "c": 6.966}, "sites": [["Ba", "4a", 0, 0, 0.25], ["Ba", "8j", 0.1877, 0.3197, 0], ["Mg", "4b", 0.5, 0, 0.25], ["Si", "8j", 0.207, 0.6067, 0]], "relaxed_in": "r²SCAN", "before_relaxation": {"source": "a calculated one from the Alexandria database", "space_group": "Ibam", "cell": {"a": 7.862, "b": 15.303, "c": 7.04}, "sites": [["Ba", "4a", 0, 0, 0.25], ["Ba", "8j", 0.1835, 0.319, 0], ["Mg", "4b", 0.5, 0, 0.25], ["Si", "8j", 0.2071, 0.6062, 0]]}}, "values": {"formation_energy_eV_per_atom": -0.385, "energy_above_hull_meV_per_atom": 77, "cohesive_energy_eV_per_atom": 3.25, "band_gap_eV": 0.25, "gap_is_direct": true, "least_direct_gap_eV": 0.25, "density_g_per_cm3": 3.92, "volume_Å3_per_atom": 34.74, "magnetic_order": "none", "dimensions_of_bonding": 3, "is_polar": false, "nearest_neighbours_Å": {"Mg–Si": 2.88, "Ba–Si": 3.28}, "neighbours": {"Ba1": "4 Si at 3.31 Å, 6 Ba (2 at 3.48 and 4 at 4.08 Å) and 2 Mg at 3.90 Å", "Ba2": "4 Si (1 at 3.28, 1 at 3.37 and 2 at 3.66 Å), 2 Mg at 3.58 Å and 4 Ba (2 at 4.08 and 2 at 4.20 Å)", "Mg": "4 Si at 2.88 Å, 2 Mg at 3.48 Å and 4 Ba at 3.58 Å", "Si": "2 Mg at 2.88 Å (74° apart) and 6 Ba at 3.28 to 3.66 Å"}, "lowest_mixture_of_other_formulas": [{"formula": "Ba2Si", "space_group": "Pnma", "share_of_atoms": 0.5, "formation_energy_eV_per_atom": -0.448, "structure_is_from": "the Materials Project"}, {"formula": "BaMgSi", "space_group": "P4/nmm", "share_of_atoms": 0.5, "formation_energy_eV_per_atom": -0.477, "structure_is_from": "the Materials Project"}], "energy_above_that_mixture_meV_per_atom": 77}, "notes_on_the_results": {"notes": ["With a gap as narrow as this crystal's, r²SCAN can put the wrong valley lowest, as it does in Ge.", "No moments survive from a start with parallel spins.", "The band gap is direct, at Γ.", "In r²SCAN, a gap as narrow as this crystal's is often half the real one, or less."]}, "run_times": {"relaxation_and_ground_state": ["The learned potential PET-MAD, first guess at the structure, which DFT may not use (12 atoms): 13 s on 4 vCPUs (AMD EPYC).", "r²SCAN single point, 4 runs (12 atoms): from 8 s (32 k-points, light settings) to 25 s (32 k-points, spin-polarised) on 4 vCPUs (AMD EPYC), summing to 59 s.", "r²SCAN relaxation (12 atoms, 48 k-points, 6 steps): 11 s on 16 vCPUs (AMD EPYC).", "r²SCAN single point with band energies (12 atoms, 48 k-points, bands at 76 k-points): 11 s on 16 vCPUs (AMD EPYC).", "r²SCAN single point with band energies (12 atoms, 48 k-points, bands at 14 k-points): 12 s on 4 vCPUs (AMD EPYC).", "Together these used 11 vCPU-minutes."]}}